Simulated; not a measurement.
{"formula": "Cd4As2Br3", "space_group": "Pa-3", "property": "the gap and the moments in a hybrid functional", "method": {"name": "a hybrid functional, starting from the crystal as relaxed in r²SCAN+rVV10", "program": "dft", "settings": {"hybrid": "B3LYP"}, "run_in": "B3LYP", "as_run": ["The DFT code calculated the crystal as relaxed in r²SCAN+rVV10, with no atom moved, in B3LYP, which has 20% exact exchange at every range, with parameters fitted to molecules."], "in_general": "Bands and any moments are made self-consistent in the hybrid from the ground state's magnetic order, with atoms held and without spin–orbit coupling. The less a crystal screens, the more exact exchange it needs. In our tests against 125 nonmagnetic solids' measured gaps, HSE06 was mostly nearer where PBE0 gave under 5 eV, which averaged 0.5 too wide. PBE0 was nearer above. Beyond 6.5 eV both fell short. The DFT code gives the levels and the moments, and our own scripts find the band edges among them."}, "notes": ["The DFT code calculated the crystal as relaxed in r²SCAN+rVV10, with no atom moved, in B3LYP, which has 20% exact exchange at every range, with parameters fitted to molecules."], "values": {"band_gap_by_B3LYP_in_eV": 2.16}, "structure": {"cell": {"a": 12.62}, "sites": [["Cd", "8c", 0.2186, 0.2186, 0.2186], ["Cd", "24d", 0.0139, 0.7485, 0.4742], ["As", "8c", 0.101, 0.101, 0.101], ["As", "8c", 0.4453, 0.4453, 0.4453], ["Br", "24d", 0.0679, 0.7389, 0.6888]], "relaxed_in": "r²SCAN+rVV10", "starting_structure": "a measured one from the Crystallography Open Database"}, "notes_on_the_results": {"notes": ["Band gap (B3LYP): 2.16 eV, direct, at Γ. r²SCAN+rVV10's own gap is 1.45 eV, and direct."]}, "run_times": {"this_calculation": ["B3LYP single point (72 atoms, 4 k-points): 47 s on 32 vCPUs (AMD EPYC)."]}}